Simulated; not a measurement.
{"film": "Mo", "face": "Mo(110)", "precursor": "MoOF4", "co_reactants": ["H2O"], "about": "A calculated cycle of thermal atomic layer deposition (ALD), in growth on one face of the film itself, so it says nothing of nucleation on another material. Its values are calculated, and use a measurement only where they say so. The precursor and the process may never have been tried, and volatility wasn't calculated. * marks an adsorbed species, (g) a gas and (s) a solid. Formulas show which atoms are joined, and no multiple bonds.", "caveat": "In rev-vdW-DF2's tests of this slab with Cl, CO and an adatom, a finer k-mesh than the energies' moved an energy of adsorption by up to 0.03 eV (1.5%), a wider cell (where the site was the same) by 0.02 eV (0.8%), and more held layers by 0.02 eV (0.9%), where the percentages are of those energies' mean size.", "series": ["Thermal ALD on Mo(110) with H2O, in which the metal's precursor changes", "Thermal ALD on Mo(110) from MoOF4, in which the co-reactant changes", "Thermal ALD from MoOF4 and H2O, in which the film or its face changes"], "conditions": "MoOF4 at 10 Pa for 2 s, then H2O at 100 Pa for 10 s, each followed by 5 s in vacuum.", "method": {"slab": "The slab was cut from the crystal at rev-vdW-DF2's lattice (a = 3.149 Å), and is 6.7 Å thick, with its lowest 50% of atoms held.", "dft": "Plane-wave PAW DFT in our DFT code. Each adsorbed fragment and each step was calculated alone on a slab about 11 to 14 Å wide. Learned potentials proposed poses and paths, and rev-vdW-DF2 gave the structures and the adsorbates' harmonic vibrations. r²SCAN+rVV10, optB88-vdW and RPBE are single points on those. optB88-vdW is close kin to rev-vdW-DF2, so their agreement shows little. RPBE has no dispersion, and can leave a molecule unbound on those structures, which acts as a false barrier to its landing, so its kinetics means little for bulky precursors.", "network": "The steps were listed by rule: the loss of each ligand, the scissions of small fragments, chosen transfers of H and of ligands, and the ways to volatile products. A step outside that list may be faster. A metal complex or silane that any of our cycles doses is taken only in the pose in which it lands, even where a step makes it on the face. Some have a form that is lower by 0.2 to about 2 eV, so such a step can be far too slow.", "rates": "Harmonic transition-state theory, on the adsorbates' own modes less a saddle's lowest, with those under 50 cm⁻¹ raised to that, and ideal gases with their full entropy. There's no tunnelling, and equivalent paths count once. Diffusion and a molecule's landing in its adsorbed state are assumed to have no barrier. An atom joins or leaves a solid, with no barrier, as a bare adatom. On a flat face a lone one usually lies well above the solid, so the last ligand may leave more easily at a real step or island. A metal atom can also do so with one of the face's O, as at a kink, and in a further run with one halogen. Either can give etching, which may or may not be real. Where DFT's layers of a compound film's own elements, or of Al or Zn, gather into islands, atoms also pass straight between those and the solids, which can speed etching as well as growth, though a step's values are a lone adatom's. Other atoms first have to leave theirs.", "simulation": "Our own mean-field rate equations, with 15 sites a nm² and nothing fitted to measurements, ran from the clean face for up to 100 cycles. Residues can go on building up for thousands, so even a growth that isn't marked as still changing may later fall, or stop. By-products never return, one with a metal, Si or B but no C or H leaves no faster than its vapour pressure in that functional allows (where it isn't also a reactant, and the calculated solids and 100 Pa of O2 can make it up; RPBE's is often many powers of ten above the others', and can give false etching), and the face keeps its structure. In a cycle, residues stay on top and block the face, and a solid that their chemical potentials favour is only noted. The precursor was also run by itself, on the steps that all its cycles on this face share, and once more with its metal's carbides, nitrides, oxides and phosphides free to grow and one atomic layer of the film within reach. Any carbon of its own can also become graphite, with no barrier, in a third such run, and in no other. In those three its own O, and its N except on a nitride, are crowded as its other fragments are. No other solid has a surface of its own, so the model can miss the growth of an oxide that ends a real window. The cycles ended sooner only where they repeated exactly, or were very slow to integrate. Any others are marked as still changing if their deposit varied by over 5% plus 0.005 atoms a nm² in the last 30, unless they swing. A swing's mean can depend on the time steps. Bare foreign adatoms that are under 1e-20 a site name no solid, unless the face also holds islands of them, or bare carbon chains.", "crowding": "A fragment's binding weakens as in DFT's layers of it, or of one with the same two or more atoms other than H, and steeply beyond the densest, which a small cell can make too sharp for a large ligand. Any other, and NH3, is raised by the layer's spreading pressure times its van der Waals footprint, and if it's volatile by at most its binding. Any attraction in DFT's layers is left out, unless single atoms gather into islands. A gas with a calculated vapour pressure counts as volatile above 1e-4 Pa, a sharp switch that can itself start or stop the growth. Only this cycle's own layers lend their curves, so another cycle on this face may crowd the same fragment differently. A molecule that may lie on top of the layer takes almost no room, so one that evaporates slowly can pile up past a layer. A metal complex's saddle is raised as its reactants are, and any other by the mean of its two sides. There are no hydrogen bonds between unlike species, so NH3 and H2O are hindered too much. In 5678 of our rev-vdW-DF2 calculations of a fragment or a saddle in a layer of another, made after this rule was chosen, the mean rise was 0.52 eV, and 0.80 eV by this rule, whose mean error was 0.50 eV (77% of the rises' mean size). 40% of those layers were of O, CO, Cl or F, and 75% on pure metals. A full layer can jam, since a step's products need their whole size in it, which can give a false lack of growth. Growth can be very sensitive to those sizes: making one residue 7% smaller cut one cycle's a hundredfold, and giving fragments that differ only in H their own sizes, in place of one, moved some onsets by over 200 K, in several functionals alike. The model also assumes that H crowds only H, that bare metal atoms crowd only each other, that a co-reactant's own O, N, halogen, Si, B, Al or Zn species crowd only each other (but for O beside a halide or oxide precursor), and that all the rest crowd each other. In DFT's layers those groups do crowd each other. The assumption stands in for a real layer's defects and for reactions on top of it, so the groups' amounts can add up to more than a real face holds. One further run has a single group."}, "checks_against_measurements": ["This model missed our pass mark against published processes (70% of each outcome right, and temperatures within 50 K, better than guessing their median and 75% in order). So did an earlier version, whose cases guided its changes. It ran at its own doses, on flat faces, and is fitted to no case, but wasn't built blind to any. Growth counted, self-limited or not, at any temperature that the paper tried, unless one foreign solid stayed favoured. The figures are rev-vdW-DF2's. Its new cases are too few for a pass. Of 6 processes that grew the metal, it grew it in 3, but all of those are just old cases with one more dose. In 6 that grew an oxide or a nitride, it grew no metal, but nothing else either. For 7 precursors, its temperatures of decomposition were a mean 219 K from the published ones (42% of the absolute temperature; +162 K with its sign), or 120 K (23%; +40 K) if their carbon can become graphite, against 85 K for guessing their median. Many of the published ones are only upper bounds, and one is disputed. On the old cases, which are no test of the changes, it grew the metal in 19 of the 24 that did (RPBE in 4, and rev-vdW-DF2 in 2 if every adsorbate crowds every other), and wrongly in 3 of the 11 that didn't. It was off by 78 K (16%; +58 K) in 18 lowest reported temperatures of growth, against 47 K for guessing, and by 267 K (50%; +255 K) in 8 of decomposition, or 126 K (24%; +37 K) with graphite, against 86 K. Temperatures outside 50 to 650 °C count as those ends, and without graphite 9 of the 15 precursors didn't decompose below 650 °C. Most of the processes that grew the metal burn the ligands of Ru, Rh or Ir, and none confirms the model's growth from a chloride, or of a silicide or an aluminide.", "Against the tabulated enthalpies of 26 whole reactions of 12 precursors (halides, carbonyls and RuO₄), for each molecule of precursor, the mean absolute error was 1.57 eV (47% of the mean size) in rev-vdW-DF2, 1.59 (47%) in r²SCAN+rVV10, 1.94 (57%) in optB88-vdW and 1.76 (52%) in RPBE. Every one was too far uphill in every method, so the methods' spread doesn't show this error. VASP repeated three of them in all but RPBE, and was a further 0.05 to 0.36 eV uphill (2% to 13% of the error). In rev-vdW-DF2, 93 differences between them of over 0.3 eV (5.1 on average) were 15% off, and 95% had the right sign. So rev-vdW-DF2 missed our pass mark (0.5 eV and 15%). For 3 that burn two precursors' ligands, the mean absolute error was 5.53 eV (8.9% of the mean size) in rev-vdW-DF2, 4.46 (7.1%) in r²SCAN+rVV10, 5.67 (9.1%) in optB88-vdW and 4.88 (7.8%) in RPBE. So rev-vdW-DF2 missed our pass mark (the same).", "Against 15 barriers of small molecules on Ru, Rh, Ir and NiAl, derived from measurements (three are those of functionals that match molecular beams, one of them RPBE), the mean absolute error was 0.41 eV (46% of the mean size) in rev-vdW-DF2, 0.50 (55%) in r²SCAN+rVV10, 0.35 (39%) in optB88-vdW and 0.16 (18%) in RPBE. On average rev-vdW-DF2 put the 7 from the gas 0.56 eV (77%) too low, the 5 splittings on the surface 0.29 eV (31%) too low and the 3 recombinations 0.28 eV (22%) too high. In rev-vdW-DF2, 29 differences between them of over 0.2 eV (0.87 on average) were 58% off, and 86% had the right sign. So rev-vdW-DF2 missed our pass mark (0.2 eV and 25%, with differences under 50% off and 85% right in sign). RPBE met it. Trends between faces are barely tested. No measured case had a halogen, a precursor or a large ligand, or was on Mo or a silicide.", "Against 9 binding energies of H, O and small molecules on Ru, Rh and Ir, derived from measurements, the mean absolute error was 0.33 eV (29% of the mean size) in rev-vdW-DF2, 0.49 (43%) in r²SCAN+rVV10, 0.33 (29%) in optB88-vdW and 0.29 (25%) in RPBE. In rev-vdW-DF2, all of them were too strong. RPBE's error is mostly that of NH₃ and two alkanes, which it binds too weakly or not at all. In rev-vdW-DF2, 7 differences between them of over 0.2 eV (0.61 on average) were 25% off, and 100% had the right sign. So rev-vdW-DF2 missed our pass mark (0.2 eV and 25%, with differences under 50% off and 85% right in sign). Trends between faces are barely tested. No measured case had a halogen, a precursor or a large ligand, or was on Mo or a compound."], "this_network": {"fragments": 27, "steps": {"with a saddle": 38, "dropped, since a fragment of theirs falls apart by itself": 1}, "layers": 4}, "how_steps_are_given": "Each functional's list is the reaction energy and the barrier (electronic, in eV), and log10 of the rate constant per second at 200, 300 and 400 °C. All are for the bare face, and count from reactants that lie apart, so crowding changes them. A rate is the constant times each reactant's coverage, and a landing's is for one site at its dose's pressure. The bonds and the prefactor are rev-vdW-DF2's, and the prefactor goes with the electronic barrier at 300 °C. The lists of fastest steps rank only scissions, chosen transfers and desorption, and not additions or most other reverse steps, which may be faster.", "cycle": {"simulation": "rev-vdW-DF2's at 400 °C", "outcome": "no growth of Mo, with solid MoO2 favoured", "route": "A closed route for one unit of film, which doesn't run at any useful rate. It's pieced together from the commonest steps in any of that simulation's cycles, with a preference for taking up a co-reactant and for ordinary by-products.", "net": {"reaction": "MoOF4(g) + 2 H2O(g) → Mo(s) + 3/2 O2(g) + 4 HF(g)", "electronic energy, and free energy at 200, 300 and 400 °C with each gas at 1 bar, in eV": {"rev-vdW-DF2": [8.53, 6.8, 6.47, 6.14], "r²SCAN+rVV10": [8.7, 6.97, 6.64, 6.31], "optB88-vdW": [8.8, 7.08, 6.75, 6.42], "RPBE": [8.35, 6.62, 6.29, 5.96]}, "agreement": "The functionals agree on the sign at 300 °C, where they differ by up to 0.46 eV, or 7% of its mean size.", "by_other_methods": {"about": "Enthalpy at 298 K, partly from measurement. The gases and the solid's free atoms are in each method, in Gaussians, with rev-vdW-DF2's vibrations. The atoms condense by their elements' measured enthalpies of sublimation (CRC Handbook, 2000), and a compound forms from its elements in rev-vdW-DF2. It has no spin–orbit coupling, whose lowering of a heavy atom would put deposition further downhill. No rate or simulation uses it. Against the tabulated enthalpies of 12 reductions of gaseous halides and oxides by H₂, the mean absolute error was 0.46 eV (20% of the mean size) in ωB97M-V, 0.55 (23%) in ωB97M(2) and 0.35 (15%) in CCSD(T). So ωB97M-V missed our pass mark (0.5 eV and 15%). On the 26 reactions by which the slabs' methods were checked, the mean absolute error was 0.72 eV (21% of the mean size) in ωB97M-V, 0.85 (25%) in ωB97M(2) and 0.32 (9.4%) in CCSD(T). On the 3 that burn ligands, the mean absolute error was 1.68 eV (2.7% of the mean size) in ωB97M-V, 1.68 (2.7%) in ωB97M(2) and 0.32 (2.1%) in CCSD(T) (on the 1 that gave a value). No scored case had Rh or Ir.", "enthalpy_at_25_°C_eV": {"CCSD(T)": 7.04, "ωB97M-V": 6.98, "ωB97M(2)": 7.55}}}, "doses": [{"dose": "MoOF4", "sum": "MoOF4(g) → Mo(s) + 4 F* + O*", "steps": [{"step": "MoOF4(g) → MoOF4*", "rev-vdW-DF2": [-3.61, 0.0, 3.8, 3.7, 3.7], "r²SCAN+rVV10": [-4.19, 0.0, 3.8, 3.7, 3.7], "optB88-vdW": [-3.7, 0.0, 3.8, 3.7, 3.7], "RPBE": [-2.01, 0.0, 3.8, 3.7, 3.7]}, {"step": "MoOF4* → MoOF3* + F*, with no saddle by assumption", "note": "Many starts of MoOF4* fell apart as they relaxed on the learned potential PET-MAD, so the simulation lets it split and rejoin with no saddle, beside any path that has one. DFT didn't test that.", "reaction_energy_eV": {"rev-vdW-DF2": -0.59, "r²SCAN+rVV10": -0.57, "optB88-vdW": -0.61, "RPBE": -0.79}}, {"step": "MoOF3* → MoOF2* + F*", "rev-vdW-DF2": [-0.16, 0.44, 8.0, 8.8, 9.4], "r²SCAN+rVV10": [-0.23, 0.38, 8.7, 9.4, 9.9], "optB88-vdW": [-0.16, 0.41, 8.3, 9.1, 9.6], "RPBE": [0.0, 0.64, 5.9, 7.0, 7.9], "bonds_at_the_saddle": "Mo–F 2.38 Å", "log10_prefactor": 12.7}, {"step": "MoOF2* → MoOF* + F*", "rev-vdW-DF2": [-0.32, 0.49, 7.6, 8.5, 9.1], "r²SCAN+rVV10": [-0.36, 0.48, 7.7, 8.6, 9.2], "optB88-vdW": [-0.32, 0.47, 7.8, 8.6, 9.2], "RPBE": [-0.27, 0.53, 7.1, 8.1, 8.8], "bonds_at_the_saddle": "Mo–F 2.51 Å", "log10_prefactor": 12.8}, {"step": "MoOF* → MoF* + O*", "rev-vdW-DF2": [-0.1, 0.67, 5.5, 6.8, 7.6], "r²SCAN+rVV10": [-0.15, 0.67, 5.6, 6.8, 7.7], "optB88-vdW": [-0.11, 0.65, 5.8, 7.0, 7.9], "RPBE": [-0.21, 0.56, 6.7, 7.7, 8.5], "bonds_at_the_saddle": "Mo–O 3.62 Å", "log10_prefactor": 12.7}, {"step": "MoF* → Mo* + F*", "rev-vdW-DF2": [0.16, 0.58, 6.5, 7.6, 8.3], "r²SCAN+rVV10": [0.12, 0.62, 6.1, 7.2, 8.0], "optB88-vdW": [0.13, 0.55, 6.8, 7.8, 8.5], "RPBE": [0.41, 0.72, 5.0, 6.3, 7.3], "bonds_at_the_saddle": "Mo–F 2.80 Å", "log10_prefactor": 12.7}, {"step": "Mo* → Mo(s)", "reaction_energy_eV": {"rev-vdW-DF2": -1.12, "r²SCAN+rVV10": -1.18, "optB88-vdW": -1.03, "RPBE": -0.99}}]}, {"dose": "H2O", "sum": "2 H2O(g) + 4 F* + O* → 3/2 O2(g) + 4 HF(g)", "steps": [{"step": "H2O(g) → H2O*", "times": "2", "rev-vdW-DF2": [-0.68, 0.0, 5.3, 5.2, 5.2], "r²SCAN+rVV10": [-0.79, 0.0, 5.3, 5.2, 5.2], "optB88-vdW": [-0.69, 0.0, 5.3, 5.2, 5.2], "RPBE": [-0.29, 0.0, 5.3, 5.2, 5.2]}, {"step": "H2O* + F* → HF* + OH*", "times": "2", "rev-vdW-DF2": [0.24, 0.48, 8.1, 8.9, 9.5], "r²SCAN+rVV10": [0.3, 0.57, 7.1, 8.1, 8.8], "optB88-vdW": [0.28, 0.51, 7.8, 8.7, 9.3], "RPBE": [0.29, 0.48, 8.1, 8.9, 9.5], "bonds_at_the_saddle": "O–H 3.01 Å, H–F 0.96 Å", "log10_prefactor": 13.1}, {"step": "OH* + F* → HF* + O*", "times": "2", "rev-vdW-DF2": [0.56, 0.56, 8.2, 9.0, 9.6], "r²SCAN+rVV10": [0.71, 0.71, 6.9, 7.9, 8.7], "optB88-vdW": [0.62, 0.62, 7.7, 8.6, 9.2], "RPBE": [0.35, 0.44, 9.2, 9.9, 10.3], "bonds_at_the_saddle": "F–H 1.14 Å, H–O 1.24 Å", "log10_prefactor": 13.9}, {"step": "HF* → HF(g)", "times": "4", "rev-vdW-DF2": [0.32, 0.32, 10.9, 11.4, 11.7], "r²SCAN+rVV10": [0.41, 0.41, 9.9, 10.6, 11.0], "optB88-vdW": [0.32, 0.32, 10.8, 11.3, 11.6], "RPBE": [0.05, 0.05, 13.0, 13.1, 13.1], "log10_prefactor": 14.2}, {"step": "2 O* → O2*, with no saddle by assumption", "times": "3/2", "note": "Many starts of O2* fell apart as they relaxed on the learned potential PET-MAD, so the simulation lets it split and rejoin with no saddle, beside any path that has one. DFT didn't test that.", "reaction_energy_eV": {"rev-vdW-DF2": 6.85, "r²SCAN+rVV10": 7.38, "optB88-vdW": 6.89, "RPBE": 6.29}}, {"step": "O2* → O2(g)", "times": "3/2", "rev-vdW-DF2": [1.65, 1.65, -1.2, 1.7, 3.7], "r²SCAN+rVV10": [1.42, 1.42, 1.2, 3.7, 5.4], "optB88-vdW": [1.7, 1.7, -1.8, 1.2, 3.3], "RPBE": [1.24, 1.24, 3.1, 5.3, 6.8], "log10_prefactor": 16.2}]}]}, "competing_reactions": {"fastest_steps_of_each_reactant_and_ligand": {"MoOF4*": [{"step": "MoOF4* → MoOF3* + F*, with no saddle by assumption", "values": "as above"}, {"step": "MoOF4* → MoF4* + O*", "rev-vdW-DF2": [-0.93, 0.13, 11.3, 11.6, 11.8], "r²SCAN+rVV10": [-0.98, 0.12, 11.4, 11.6, 11.8], "optB88-vdW": [-0.93, 0.12, 11.5, 11.7, 11.8], "RPBE": [-0.93, 0.1, 11.7, 11.9, 12.0], "bonds_at_the_saddle": "Mo–O 2.60 Å", "log10_prefactor": 12.7}, {"step": "MoOF4* → MoOF3* + F*", "rev-vdW-DF2": [-0.59, 0.18, 10.6, 10.9, 11.2], "r²SCAN+rVV10": [-0.57, 0.09, 11.5, 11.7, 11.8], "optB88-vdW": [-0.61, 0.17, 10.7, 11.0, 11.2], "RPBE": [-0.79, 0.37, 8.5, 9.2, 9.7], "bonds_at_the_saddle": "Mo–F 2.42 Å", "log10_prefactor": 12.5}, {"step": "MoOF4* → MoOF4(g)", "rev-vdW-DF2": [3.61, 3.61, -20.1, -13.5, -8.9], "r²SCAN+rVV10": [4.19, 4.19, -26.3, -18.6, -13.3], "optB88-vdW": [3.7, 3.7, -21.1, -14.4, -9.7], "RPBE": [2.01, 2.01, -3.1, 0.5, 3.0], "log10_prefactor": 18.2}], "H2O*": [{"step": "H2O* + O* → 2 OH*", "rev-vdW-DF2": [-0.32, 0.23, 10.3, 10.5, 10.6], "r²SCAN+rVV10": [-0.41, 0.2, 10.6, 10.8, 10.9], "optB88-vdW": [-0.34, 0.25, 10.1, 10.3, 10.5], "RPBE": [-0.06, 0.45, 7.9, 8.5, 9.0], "bonds_at_the_saddle": "O–H 1.19 Å, H–O 1.23 Å", "log10_prefactor": 12.5}, {"step": "H2O* → OH* + H*", "rev-vdW-DF2": [-1.43, 0.37, 9.9, 10.3, 10.5], "r²SCAN+rVV10": [-1.58, 0.37, 9.9, 10.3, 10.5], "optB88-vdW": [-1.45, 0.4, 9.5, 10.0, 10.3], "RPBE": [-1.17, 0.54, 8.1, 8.8, 9.3], "bonds_at_the_saddle": "O–H 1.19 Å", "log10_prefactor": 13.5}, {"step": "H2O* → H2O(g)", "rev-vdW-DF2": [0.68, 0.68, 8.4, 9.4, 10.2], "r²SCAN+rVV10": [0.79, 0.79, 7.2, 8.5, 9.3], "optB88-vdW": [0.69, 0.69, 8.3, 9.4, 10.1], "RPBE": [0.29, 0.29, 12.5, 12.9, 13.1], "log10_prefactor": 15.4}]}, "the_precursor_alone": {"about": "One dose and purge of the precursor on the clean face at 400 °C, in rev-vdW-DF2's simulation.", "gases_given_off_less_taken_up_per_nm2": {"MoOF4(g)": -6.8, "MoF5(g)": 2.8, "MoO2F2(g)": 0.8, "MoOF3(g)": 0.39, "MoF4(g)": 0.15}, "left_on_each_nm2": {"F*": 9.5, "O*": 4.8}, "doubt": "For its gases to leave at 400 °C, the model's crowding has to weaken their binding: MoF5's by at least 1.3 eV, MoO2F2's by at least 1.5 eV and MoOF3's by at least 1.5 eV. On a real face they may stay, or react in another way.", "one_of_its_routes": "MoOF4(g) → 1/5 Mo(s) + 4/5 MoF5(g) + O*", "steps": [{"step": "MoOF4(g) → MoOF4*", "values": "as above"}, {"step": "MoOF4* → MoF4* + O*", "times": "4/5", "values": "as above"}, {"step": "MoOF4* → MoOF3* + F*, with no saddle by assumption", "times": "1/5", "values": "as above"}, {"step": "MoOF3* → MoF3* + O*", "times": "1/5", "rev-vdW-DF2": [-0.43, 0.38, 8.9, 9.6, 10.1], "r²SCAN+rVV10": [-0.48, 0.34, 9.3, 9.9, 10.3], "optB88-vdW": [-0.42, 0.37, 9.0, 9.6, 10.1], "RPBE": [-0.37, 0.45, 8.1, 8.9, 9.5], "bonds_at_the_saddle": "Mo–O 2.86 Å", "log10_prefactor": 12.9}, {"step": "MoF3* → MoF2* + F*", "times": "1/5", "rev-vdW-DF2": [-0.44, 0.35, 9.0, 9.7, 10.1], "r²SCAN+rVV10": [-0.51, 0.34, 9.2, 9.8, 10.2], "optB88-vdW": [-0.47, 0.33, 9.2, 9.8, 10.3], "RPBE": [-0.25, 0.53, 7.1, 8.1, 8.8], "bonds_at_the_saddle": "Mo–F 2.26 Å", "log10_prefactor": 12.8}, {"step": "MoF2* → MoF* + F*", "times": "1/5", "rev-vdW-DF2": [0.3, 0.93, 4.0, 5.7, 6.9], "r²SCAN+rVV10": [0.25, 0.94, 3.9, 5.6, 6.8], "optB88-vdW": [0.3, 0.93, 4.0, 5.7, 7.0], "RPBE": [0.15, 0.79, 5.5, 6.9, 8.0], "bonds_at_the_saddle": "Mo–F 2.29 Å", "log10_prefactor": 13.9}, {"step": "MoF* → Mo* + F*", "times": "1/5", "values": "as above"}, {"step": "MoF4* + F* → MoF5*, with no saddle by assumption", "times": "4/5", "note": "Many starts of MoF5* fell apart as they relaxed on the learned potential PET-MAD, so the simulation lets it split and rejoin with no saddle, beside any path that has one. DFT didn't test that.", "reaction_energy_eV": {"rev-vdW-DF2": 0.63, "r²SCAN+rVV10": 0.6, "optB88-vdW": 0.64, "RPBE": 0.44}}, {"step": "MoF5* → MoF5(g)", "times": "4/5", "rev-vdW-DF2": [4.0, 4.0, -23.3, -16.0, -11.0], "r²SCAN+rVV10": [4.52, 4.52, -28.8, -20.6, -14.8], "optB88-vdW": [4.08, 4.08, -24.1, -16.7, -11.6], "RPBE": [2.62, 2.62, -8.6, -3.9, -0.6], "log10_prefactor": 19.2}, {"step": "Mo* → Mo(s)", "times": "1/5", "values": "as above"}]}, "by_thermodynamics": {"about": "Each reactant's most favourable overall reaction by itself or with the film, whatever its rate, among the calculated solids and this network's gases, by rev-vdW-DF2's free energy at 300 °C.", "MoOF4": "none", "H2O": {"reaction": "1/2 Mo(s) + H2O(g) → 1/2 MoO2(s) + H2(g)", "electronic energy, and free energy at 200, 300 and 400 °C with each gas at 1 bar, in eV": {"rev-vdW-DF2": [-0.71, -0.67, -0.63, -0.59], "r²SCAN+rVV10": [-0.76, -0.72, -0.67, -0.63], "optB88-vdW": [-0.9, -0.86, -0.81, -0.77], "RPBE": [-0.23, -0.19, -0.15, -0.11]}, "agreement": "The functionals agree on the sign at 300 °C, where they differ by up to 0.66 eV, or 117% of its mean size."}}, "decomposition_in_the_gas": {"method": "Single points in Gaussian bases in our DFT code, on PBE0-D3(BJ) structures, for the single steps that a search with the learned potential OrbMol-v2 found likeliest. Saddles have transition-state theory's rates, and bonds that break without one a ceiling, from rejoining at every collision. The rates are for 10 Pa of the vapour in 100 Pa of N2, and are forward ones alone, so less is lost where the products rejoin. Surfaces, chains and routes of several steps aren't counted, and can be far faster. Against 5 measured rates of silanes' and aluminium alkyls' eliminations at high pressure, the rates were off by a mean factor of 18.1 in ωB97M-V, 19.8 in PBE0-D3(BJ) and 86.0 in r²SCAN-D4. As free-energy barriers, in ωB97M-V, 8 differences between them of over 0.2 eV (0.68 on average) were 29% off, and 100% had the right sign. So ωB97M-V missed our pass mark (tenfold, with differences under 50% off and 85% right in sign). No transition metal's rate was checked, nor the slowing at low pressure. These rates aren't in the simulation.", "MoOF4": {"fastest_at_400_°C": "MoOF4 → MoOF3 + F", "log10 of a ceiling on the calculated channels' forward rate per second at 200, 300 and 400 °C": {"ωB97M-V": [-27.2, -19.4, -14.2], "PBE0-D3(BJ)": [-27.4, -19.6, -14.3], "r²SCAN-D4": [-32.3, -23.6, -17.5], "ωB97M(2)": [-28.7, -20.7, -15.2], "CCSD(T)": [-27.8, -19.9, -14.6]}}, "H2O": {"fastest_at_400_°C": "H2O → OH + H", "log10 of a ceiling on the calculated channels' forward rate per second at 200, 300 and 400 °C": {"ωB97M-V": [-45.4, -36.0, -29.4], "PBE0-D3(BJ)": [-44.1, -35.0, -28.5], "r²SCAN-D4": [-44.1, -34.9, -28.5], "ωB97M(2)": [-45.7, -36.3, -29.6], "CCSD(T)": [-45.7, -36.3, -29.6]}}}}, "simulated_growth": {"about": "Simulated every 25 °C. Growth is the metal's atoms a nm² in the last cycle, and counts from 0.15. It's unlimited, as in chemical vapour deposition, if it's over 30 or if a dose of the precursor by itself still deposits over a quarter as much after 200 to 1,900 s of it, on the shared steps, which lack any traps or routes that this cycle's add. That deposit may then still be changing, by tenfold or more. What one reactant deposits otherwise is named at about that share, and etching is a net loss of the metal. Such rates assume an endless supply of gas. Self-limited growth needn't be saturated, since the cycle may clear the residues that stop a reactant by itself. A window is where growth is self-limited, the metal's share of the deposit is within 9 at.% of the film's, the precursor doesn't go on depositing with its residues, and no foreign solid is named. One is named only if it's favoured at the end of every dose (in unlimited growth, of the precursor's), among the elements and the incomplete set of compounds, nearly all binary, that were calculated. The face also has to hold over one atom a nm² of each of its foreign elements, even if only in whole ligands, so a solid may be favoured within a window too. Of several, the one that gains most for each of its atoms is named, though another may be more stable. All four functionals put every checked deposition from a halide, a carbonyl or RuO4 too far uphill, by about half of its enthalpy's mean size, so a lack of growth, or etching, may be false even where they agree.", "doubt": "Near or below the simulated amounts of O*, DFT's layers rebuild the face or react, so their saturation is unsure, and a real face may go on reacting.", "rev-vdW-DF2": {"outcomes": {"50 to 650 °C": "no growth of Mo, with solid MoO2 favoured"}, "°C": [100, 150, 200, 250, 300, 350, 400], "Mo in a cycle": [0, 0, 0, 0, 0, 0, 0], "Mo from the precursor alone": [0, 0, 0, 0, 0, 0, 0], "at_400_°C_where_the_cycles_give_no_growth": {"left_on_each_nm2": {"O*": 14}}}, "r²SCAN+rVV10": {"outcomes": {"50 to 650 °C": "no growth of Mo, with solid MoO2 favoured"}, "°C": [100, 150, 200, 250, 300, 350, 400], "Mo in a cycle": [0, 0, 0, 0, 0, 0, 0], "Mo from the precursor alone": [0, 0, 0, 0, 0, 0, 0], "at_400_°C_where_the_cycles_give_no_growth": {"left_on_each_nm2": {"O*": 14}}}, "optB88-vdW": {"outcomes": {"50 to 650 °C": "no growth of Mo, with solid MoO2 favoured"}, "°C": [100, 150, 200, 250, 300, 350, 400], "Mo in a cycle": [0, 0, 0, 0, 0, 0, 0], "Mo from the precursor alone": [0, 0, 0, 0, 0, 0, 0], "at_400_°C_where_the_cycles_give_no_growth": {"left_on_each_nm2": {"O*": 14}}}, "RPBE": {"outcomes": {"50 to 200 °C": "no growth of Mo", "225 to 625 °C": "no growth of Mo, with solid Mo4O11 favoured", "650 °C": "etching"}, "°C": [100, 150, 200, 250, 300, 350, 400], "Mo in a cycle": [0, 0, 0, 0, 0, 0, 0], "Mo from the precursor alone": [0, 0, 0, 0, 0, 0, 0], "at_400_°C_where_the_cycles_give_no_growth": {"left_on_each_nm2": {"O*": 14}}}, "rev-vdW-DF2, if every adsorbate crowds every other": {"50 °C": "no growth of Mo", "75 to 650 °C": "no growth of Mo, with solid MoO2 favoured"}, "rev-vdW-DF2, if a metal atom can join or leave the film with one halogen, as at a kink": {"50 to 650 °C": "no growth of Mo, with solid MoO2 favoured"}}, "one_simulated_cycle": {"about": "Cycle 100 of rev-vdW-DF2's simulation at 400 °C, on each nm². Only the largest amounts are given.", "doses": [{"dose": "MoOF4", "gases_given_off_less_taken_up": {}, "left_after_its_purge": {"O*": 14}}, {"dose": "H2O", "gases_given_off_less_taken_up": {}, "left_after_its_purge": {"O*": 14}}]}, "simulated_window_up_to_400_°C": {"rev-vdW-DF2": "none", "r²SCAN+rVV10": "none", "optB88-vdW": "none", "RPBE": "none", "agreement": "No functional has one.", "rev-vdW-DF2, if every adsorbate crowds every other": "none", "rev-vdW-DF2, if a metal atom can join or leave the film with one halogen, as at a kink": "none"}}